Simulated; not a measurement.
{"formula": "Ba3Zr2Se7", "space_group": "I4/mmm", "property": "Bader charges", "method": {"name": "r²SCAN+rVV10, with Bader's analysis of the density", "program": "our DFT code", "known_error": "In our tests on over 100 crystals, our DFT code's and VASP's mean charges of an element differed by 0.01 e in the median, and by about 0.3 e at most, in perchlorates, where our DFT code's match a calculation with all the electrons."}, "notes": ["Sites are numbered by element in the order of the structure's list, and are given only where an element's atoms differ by 0.05 e or more.", "A Bader charge is not an oxidation state: in a salt it's usually smaller, and in an alloy it also counts how the atoms share the space.", "Our own script averages the atoms' charges, and gives any maximum of the density on a bond between two like atoms of a non-metal or metalloid to those atoms."], "caution": "The crystal's structure or ground state is in some doubt; see the notes after the results.", "structure": {"cell": {"a": 5.209, "c": 26.641}, "sites": [["Ba", "2a", 0, 0, 0], ["Ba", "4e", 0, 0, 0.18], ["Zr", "4e", 0, 0, 0.3987], ["Se", "2b", 0, 0, 0.5], ["Se", "4e", 0, 0, 0.3], ["Se", "8g", 0, 0.5, 0.096]], "relaxed_in": "r²SCAN+rVV10", "starting_structure": "a calculated one from the Alexandria database"}, "values": {"mean_charges_e": {"Ba": 1.52, "Zr": 2.05, "Se": -1.24}, "charges_of_unlike_sites_e": {"Se1": -1.22, "Se2": -1.28, "Se3": -1.22}, "mean_basin_volumes_Å3": {"Ba": 29.1, "Zr": 12.8, "Se": 35.5}}, "ground_state": {"method": "r²SCAN+rVV10", "program": "our DFT code", "energy_above_hull_meV_per_atom": 55, "magnetic_order": "none"}, "notes_on_the_results": {"notes": ["The remaining notes are on the crystal's structure and ground state.", "In r²SCAN+rVV10, a gap as narrow as this crystal's is often half the real one, or less."]}, "run_times": {"this_property": ["Our DFT code, r²SCAN+rVV10 single point with Bader charges (12 atoms, 100 k-points): 31 s on 4 vCPUs (AMD EPYC)."]}}